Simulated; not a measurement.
{"formula": "Cs3Li2UCl9", "space_group": "P-3m1", "property": "Bader charges", "method": {"name": "r²SCAN+U (U = 1 eV on uranium), with Bader's analysis of the density", "program": "our DFT code", "known_error": "In our tests on over 100 crystals, our DFT code's and VASP's mean charges of an element differed by 0.01 e in the median, and by about 0.3 e at most, in perchlorates, where our DFT code's match a calculation with all the electrons."}, "notes": ["Sites are numbered by element in the order of the structure's list, and are given only where an element's atoms differ by 0.05 e or more.", "A Bader charge is not an oxidation state: in a salt it's usually smaller, and in an alloy it also counts how the atoms share the space.", "Our own script averages the atoms' charges, and gives any maximum of the density on a bond between two like atoms of a non-metal or metalloid to those atoms.", "The values leave out spin–orbit coupling.", "The remaining notes are on the crystal's structure and ground state.", "The ground state's moments on uranium are the spins alone, without the orbital moments that spin–orbit coupling brings. The real moments on uranium, and their order, may be quite different, or they may vanish.", "In our tests on UO₂, CeO₂ and CeF₃, the gap in r²SCAN+U was about 1 to 3 eV too narrow (against the measured gaps in Chen and Kaltsoyannis, J. Phys. Chem. C 126, 11426, 2022; Lukens et al., Chemical Science, 2023; and Itoh et al., Journal of Luminescence, 2009).", "With spin–orbit coupling a gap in r²SCAN+U is usually too narrow, so it needn't be nearer the real one than the gap without.", "r²SCAN+U can choose the wrong magnetic order, or give one to a crystal that really has none."], "caution": "The crystal's structure or ground state is in some doubt; see the notes after the results.", "structure": {"cell": {"a": 7.442, "c": 9.404}, "sites": [["Cs", "1a", 0, 0, 0], ["Cs", "2d", "1/3", "2/3", 0.3034], ["Li", "2d", "1/3", "2/3", 0.9017], ["U", "1b", 0, 0, 0.5], ["Cl", "3e", 0.5, 0, 0], ["Cl", "6i", 0.1658, 0.8342, 0.6627]], "relaxed_in": "r²SCAN+U (U = 1 eV on uranium)", "starting_structure": "a calculated one from the Alexandria database"}, "values": {"mean_charges_e": {"Cs": 0.88, "Li": 0.91, "U": 2.41, "Cl": -0.76}, "charges_of_unlike_sites_e": {"Cl1": -0.88, "Cl2": -0.71}, "mean_basin_volumes_Å3": {"Cs": 38.5, "Li": 3.9, "U": 18.7, "Cl": 34.3}}, "ground_state": {"method": "r²SCAN+U", "program": "our DFT code", "energy_above_hull_meV_per_atom": 15, "magnetic_order": "ferromagnetic", "kind_of_order_is_decided_in_this_method": false}, "notes_on_the_results": {"notes": ["The remaining notes are on the crystal's structure and ground state.", "The magnetic order is undecided, since the lowest states are too close to rank with confidence. The spins lie 7.4 Å or more apart and hardly couple, so they would be paramagnetic at all but the lowest temperatures.", "The gap depends on the order: in r²SCAN+U and on the same k-points, another state, with opposed spins and no net moment, has a gap that is 0.07 eV wider."]}, "run_times": {"this_property": ["Our DFT code, r²SCAN+U single point with Bader charges (15 atoms, 144 k-points, spin-polarised): 25 s on 16 vCPUs (Intel Xeon)."]}}